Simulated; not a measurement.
{"property": "how strain changes a point defect's energies", "host": "hcp Ru", "formula": "Ru", "defect": "Hf on a site of Ru", "symbol": "Hf_Ru", "method": "Plane-wave PAW DFT, in a supercell of 96 sites with 6×6×6 k-points, Methfessel–Paxton smearing of 0.2 eV and the defect's own symmetry, at 0 K and without vibrations, dispersion or spin–orbit coupling. It started on that site and was rattled and relaxed, and no other site was searched. PBEsol relaxed the atoms to 0.005 eV/Å without strain, and to 0.01 at each strain of the series. r²SCAN and RPBE each moved the atoms again, without strain. Each method has its own lattice and elastic constants, and its cutoff's middle is 390 eV in PBEsol, 450 eV in r²SCAN and 390 eV in RPBE. Each relaxed cell was searched for lower electronic states of that symmetry. A strained one starts from the unstrained structure and magnetic order, so another form may come lower under strain. Dipoles come from the stress less the perfect supercell's, averaged over the defect's own symmetry.", "known_error": "On about 4×4×4 k-points the main method (PBEsol, or RPBE in Fe, Co and Ni) missed 63 measured volumes of solutes and vacancies in elemental metals by just over 25% of their mean size on average, with every clear sign right, which narrowly fails a mark that was set beforehand. It was worst in iron and for both vacancies that were checked, whose contractions came out about twice the measured ones. No compound was checked. The series' departures from straight lines depend on the k-mesh, and are unsure.", "definitions": "Strain and stress are positive in tension. The conventional cell's a lies along x and its b in the plane of x and y, and tensors are listed as xx, yy, zz, yz, xz and xy. The elastic dipole is minus the formation energy's slope in the strain, with the atoms' chemical potentials fixed. The relaxation volume is that energy's slope in the pressure, where 1 Å³ is 6.24 meV/GPa. It's the crystal's change of volume at a fixed number of sites. An atom's listed neighbours are only its nearest, and may leave out bonds that are over about a tenth longer. Under biaxial strain the crystal is a film on the named plane with a free face, and under uniaxial stress a bar along the named direction with free sides, both by linear elasticity.", "notes": ["In this host the slopes under biaxial strain or uniaxial stress may depend on the k-mesh. In three of eight repeats on a finer k-mesh in non-cubic metals, a single defect's slope under biaxial strain or uniaxial stress moved by 12 to 17%, while its volume held."], "host_crystal": {"space_group": "P6_3/mmc", "a_b_c_Å": {"PBEsol": [2.691, 2.691, 4.247], "r²SCAN": [2.704, 2.704, 4.262], "RPBE": [2.734, 2.734, 4.312]}, "volume_per_atom_Å3": {"PBEsol": 13.32, "r²SCAN": 13.49, "RPBE": 13.96}, "bulk_modulus_GPa": {"PBEsol": 347, "r²SCAN": 338, "RPBE": 296}, "elastic_constants_in_PBEsol_GPa": {"C11": 630, "C12": 203, "C13": 189, "C33": 711, "C44": 209, "C66": 214}}, "structure_in_PBEsol": {"point_group_within_0.04_Å": "-6m2", "in_words": "One Hf has 12 Ru at 2.69 to 2.74 Å, and lies on a site of Ru, which in the perfect crystal has 12 neighbours at a mean 2.66 Å.", "nearest_atoms_Å": ["Hf 0.00 0.00 0.00", "Ru 1.38 -0.79 2.17", "Ru 1.38 -0.79 -2.17", "Ru 0.00 1.59 2.17", "Ru -1.38 -0.79 2.17", "Ru 0.00 1.59 -2.17", "Ru -1.38 -0.79 -2.17", "Ru -1.38 2.37 0.00", "Ru -2.74 0.01 0.00", "Ru 1.36 -2.38 0.00", "Ru 2.74 0.01 0.00", "Ru -1.36 -2.38 0.00", "Ru 1.38 2.37 0.00"]}, "Bader_charges_and_volumes_in_PBEsol": "Hf +1.44 e and 11.5 Å³", "elastic_dipole_eV": {"PBEsol": [11.7, 11.7, 16.0, 0.0, 0.0, 0.0], "r²SCAN": [11.9, 11.9, 16.5, 0.0, 0.0, 0.0], "RPBE": [11.2, 11.2, 15.2, 0.0, 0.0, 0.0]}, "relaxation_volume_Å3": {"PBEsol": 6.0, "r²SCAN": 6.3, "RPBE": 6.7}, "slopes_of_the_formation_energy": {"meV_per_%_of_biaxial_strain": {"(0 0 1)": {"PBEsol": -148, "r²SCAN": -149, "RPBE": -144}}, "meV_per_%_of_strain_under_uniaxial_stress": {"[1 0 0]": {"PBEsol": -55, "r²SCAN": -55, "RPBE": -54}}}, "agreement_of_the_methods": "Each of the defect's volumes and slopes has 3 methods. Of the 3 that aren't close to zero, they agree on every sign, and their range is a median 3% of the largest size.", "series_in_PBEsol": {"hydrostatic_pressure": {"volume_change_%": [-1.5, 0.0, 1.5], "pressure_GPa": [5.41, 0.0, -5.01], "defect": {"change_in_formation_energy_meV": [196, 0, -193], "mean_distance_from_Hf_to_its_12_nearest_Ru_Å": [2.703, 2.719, 2.735]}}, "biaxial_strain_on_(0 0 1)": {"strain_%": [-2.0, -1.0, 0.0, 1.0, 2.0], "stress_GPa": [-16.55, -7.79, 0.0, 6.87, 12.88], "volume_change_per_unit_strain": 1.47, "defect": {"change_in_formation_energy_meV": [310, 151, 0, -147, -296], "mean_distance_from_Hf_to_its_12_nearest_Ru_Å": [2.689, 2.704, 2.719, 2.734, 2.75]}}, "uniaxial_stress_along_[1 0 0]": {"strain_%": [-1.0, 0.0, 1.0], "stress_GPa": [-5.65, 0.0, 5.15], "volume_change_per_unit_strain": 0.54, "defect": {"change_in_formation_energy_meV": [54, 0, -56], "mean_distance_from_Hf_to_its_12_nearest_Ru_Å": [2.713, 2.719, 2.725]}}}, "run_times": ["PBEsol relaxation, in the DFT code (96 atoms): 25 s on 32 vCPUs (AMD EPYC).", "PBEsol relaxation and search for lower states of the perfect supercell, in the DFT code (96 atoms): 78 s on 32 vCPUs (AMD EPYC).", "PBEsol relaxation and search for lower states, in the DFT code (96 atoms): 291 s on 32 vCPUs (AMD EPYC).", "PBEsol relaxations and searches for lower states under strain of the perfect supercell, in the DFT code, 3 runs (96 atoms): 152 to 347 s each on 32 vCPUs (AMD EPYC).", "PBEsol relaxations and searches for lower states under strain, in the DFT code, 3 runs (96 atoms): 780 to 1,405 s each on 32 vCPUs (AMD EPYC).", "r²SCAN relaxation and search for lower states of the perfect supercell, in the DFT code (96 atoms): 107 s on 32 vCPUs (AMD EPYC).", "r²SCAN relaxation and search for lower states, in the DFT code (96 atoms): 711 s on 32 vCPUs (AMD EPYC).", "RPBE relaxation and search for lower states of the perfect supercell, in the DFT code (96 atoms): 71 s on 32 vCPUs (AMD EPYC).", "RPBE relaxation and search for lower states, in the DFT code (96 atoms): 381 s on 32 vCPUs (AMD EPYC)."]}